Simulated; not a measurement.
{"formula": "Li3NiFe3O8", "space_group": "R-3m", "property": "Bader charges", "method": {"name": "r²SCAN+U (U = 2.4 eV on Ni and 2.5 eV on Fe), with Bader's analysis of the density", "program": "our DFT code", "known_error": "In our tests on over 100 crystals, our DFT code's and VASP's mean charges of an element differed by 0.01 e in the median, and by about 0.3 e at most, in perchlorates, where our DFT code's match a calculation with all the electrons."}, "notes": ["Sites are numbered by element in the order of the structure's list, and are given only where an element's atoms differ by 0.05 e or more.", "A Bader charge is not an oxidation state: in a salt it's usually smaller, and in an alloy it also counts how the atoms share the space.", "Our own script averages the atoms' charges, and gives any maximum of the density on a bond between two like atoms of a non-metal or metalloid to those atoms.", "The remaining notes are on the crystal's structure and ground state.", "In our tests on oxides, the gap in r²SCAN with a U missed measured ones by 0.5 eV on average, and was about as often too wide as too narrow.", "r²SCAN+U can choose the wrong magnetic order, or give one to a crystal that really has none."], "structure": {"cell": {"a": 5.851, "c": 14.414}, "sites": [["Li", "9d", 0.5, 0, 0.5], ["Ni", "3a", 0, 0, 0], ["Fe", "9e", 0.5, 0, 0], ["O", "6c", 0, 0, 0.2569], ["O", "18h", 0.1548, 0.8452, 0.0724]], "relaxed_in": "r²SCAN+U (U = 2.4 eV on Ni and 2.5 eV on Fe)", "starting_structure": "a calculated one from the Materials Project"}, "values": {"mean_charges_e": {"Li": 0.91, "Ni": 1.51, "Fe": 1.89, "O": -1.24}, "charges_of_unlike_sites_e": {"O1": -1.38, "O2": -1.19}, "mean_basin_volumes_Å3": {"Li": 3.0, "Ni": 6.6, "Fe": 7.6, "O": 13.0}}, "ground_state": {"method": "r²SCAN+U", "program": "our DFT code", "energy_above_hull_meV_per_atom": 44, "magnetic_order": "antiferromagnetic"}, "run_times": {"this_property": ["Our DFT code, r²SCAN+U single point with Bader charges (30 atoms, 200 k-points, spin-polarised): 71 s on 16 vCPUs (Intel Xeon)."]}}